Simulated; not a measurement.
{"formula": "AgZn2AlSe4", "space_group": "I-42m", "property": "point defect", "of": {"defect": "Ag vacancy"}, "method": {"name": "HSE06 supercell at one k-point, with the atoms held where r²SCAN left them after a search in PBEsol, and corrected for its size", "program": "VASP 6.6.1, with our DFT code for the band gap and the permittivities, and pydefect 0.10.1 for the correction", "known_error": "This sort of defect wasn't checked systematically, but donors' levels deeper than 0.1 eV were 0.3 eV from measured ones on average, and anion vacancies' 0.5 eV; it binds localised holes less deeply than our study in r²SCAN, by up to 2 eV in the widest gaps."}, "notes": ["Charges from +1 to −1 were calculated, in a supercell of 48 atoms whose images lie 10.8 Å apart. There, at one mean-value k-point, away from Γ, VASP relaxed eight defect structures with PBEsol, and then, with r²SCAN, the best at each charge that the defect held. A relaxation stops, often at its first step in the second functional, once it is predicted to gain under 4 meV more in the first or 8 meV in the second, and that gain is counted. One that runs out of steps may have up to 50 meV left. The size correction (after Kumagai and Oba) uses a static permittivity of 9.0 to 9.3 by axis.", "Only the nearest neighbours are listed, so longer bonds may be left out.", "The remaining notes are on the crystal's structure and ground state.", "r²SCAN puts Cu's and Ag's filled d levels too high, so such a compound's gap is typically 0.6 to 1.1 eV too narrow, and can close."], "caution": "Some of these results are doubtful; see the notes after them.", "values": {"host_band_gap_eV": 2.21, "stable_charges": [1, -1], "further_charges_may_be_stable": true, "transition_levels": [{"charges": "+1/-1", "above_valence_band_eV": 0.19, "below_conduction_band_eV": 2.02}]}, "structure": {"cell": {"a": 5.813, "c": 11.202}, "sites": [["Ag", "2a", 0, 0, 0], ["Zn", "4d", 0, 0.5, 0.25], ["Al", "2b", 0, 0, 0.5], ["Se", "8i", 0.2328, 0.2328, 0.3714]], "relaxed_in": "r²SCAN", "starting_structure": "a calculated one, made by putting other elements into a structure from the Materials Project or the Crystallography Open Database and relaxing it with the learned potential PET-OMat"}, "ground_state": {"method": "r²SCAN", "program": "our DFT code", "energy_above_hull_meV_per_atom": 10, "magnetic_order": "none"}, "notes_on_the_results": {"notes": ["VASP then ran HSE06 on three of the defect's structures and on the perfect cell, with the atoms held. Those are the states that were stable in r²SCAN or might become so, and the hybrid hasn't tested any other charge. The valence-band top is the perfect cell's highest level, moved by r²SCAN's step from its k-point to the true top, and the gap of 2.2 eV is HSE06's by our DFT code.", "As the Fermi level rises through the gap, the defect's charge goes from +1 to −1. (+1/−1) lies 0.19 eV above the valence-band top and 2.02 eV below the conduction-band bottom. It takes more than one electron at once, but there the charge 0 lies 0.09 eV higher by a hydrogen-like estimate, so near that a negative U isn't shown.", "Counting from the valence-band top, the study from r²SCAN's energies, in the same gap, has (0/−1) at 0.28 eV. That study's energy at a charge of 0 isn't plain r²SCAN's, whose self-interaction tends to spread a carrier. The trapped hole's energy is taken from its orbital, as calculated in the same structure without that carrier.", "At a charge of −1, its 4 nearest Se (at first 2.63 Å away) move about 0.2 Å inwards. At a charge of +1, one Se atom nearby moves 1.0 Å, and then has 1 Se at 2.42 Å, 1 Al at 2.48 Å and 1 Zn at 2.56 Å, while one other Se atom moves 0.9 Å towards the site.", "In HSE06 some of the charge is in a band at a charge of 0, so that state is left out.", "No starting structure put a second hole into the first one's distortion, so a state with two may lie lower than any here, which would deepen its level or add one.", "A charge of 0 came out stable in r²SCAN, and here its energy is only an estimate, so the level that skips it may be false."]}, "run_times": {"this_property": ["Our DFT code, r²SCAN single point (8 atoms, 75 k-points): 8 s on 4 vCPUs (Intel Xeon Platinum 8488C).", "Our DFT code, HSE06 single point with band energies (8 atoms, 75 k-points, bands at 3 k-points): 44 s on 16 vCPUs (Intel Xeon).", "Our DFT code, r²SCAN single point with band energies (8 atoms, 5×5×5 k-mesh, bands at 4 k-points): 10 s on 4 vCPUs (Intel Xeon).", "Our DFT code, r²SCAN DFPT Γ-point phonons, permittivity and Born charges with their ground state (8 atoms, 75 k-points, 7×7×7 k-mesh for the density and further k-points of its own for the field's response): 45 s on 16 vCPUs (AMD EPYC).", "pydefect, finite-size charge corrections, 15 runs: 1 to 2 s each on 4 vCPUs (AMD EPYC), summing to 29 s.", "Its runs, timed or not, include those on the perfect crystal, and the semilocal search for the defect's structures."]}}